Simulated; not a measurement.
{"material": "amorphous Y₄₀Al₃₅Hf₂₅ oxide", "family": "amorphous high-κ oxides", "design": {"base": "Y", "second": "Al", "second_percent": 35, "third": "Hf", "third_percent": 25, "fourth": null, "fourth_percent": 0, "nitrogen": 0}, "nominal_atomic_percent": {"Al": 13.33, "Hf": 9.52, "O": 61.9, "Y": 15.24}, "method": "One cell of this glass, which learned potentials quenched from the melt and DFT then relaxed. One cell's values scatter about the glass's. Springs kept the hot anions from pairing. So fast a quench leaves more disorder than a real glass has, and the composition may really crystallise or unmix. VASP then calculated the cells in r²SCAN+rVV10 at one k-point, without spin. A cell counts as relaxed if no force is over 0.15 eV/Å. A learned potential proposes how the ions follow a strain or a field, and directions in which it slides are pinned. That can leave one cell's modulus a fifth too high. The moduli are Voigt's averages, an upper bound. Neighbours are counted within 1.32 times the cation's usual distance to its three nearest anions, and their means are over the cations. The mean bond length averages each kind of bond's median. The formation energy is from the elements' crystals and molecules, whose runs had their own cutoff and k-meshes, with no correction. The electrons' responses are plain r²SCAN's. The spectrum is of independent electrons on a finer mesh, with the empty bands raised by HSE06's shift. Tauc's line is fitted where α is 30,000 to 200,000 per cm, and no gap is given where it ends well below the cells' lowest transitions. The index is at 633 nm, from ε∞ in a finite field, with that spectrum's dispersion.", "check_against_measurements": {"summary": "Against measurements on dense films and bulk glasses of oxides and oxynitrides, this method's mean error, and its root-mean-square error in a change, were: density 1% low and 5% (45 cases); Young's modulus 18% low and 21% (29 cases); index 1% high and 3% (34 cases); dielectric constant κ 3% low and 37% (76 cases); Tauc gap 13% low and 23% (31 cases, and 1 with no value). Over amorphous materials of all sorts, they were 1% high and 2% for 50 bond lengths, and 1% high and 13% for 53 coordination numbers. No formation energy or thermal conductivity was compared.", "properties": {"density": {"bar": "met", "least_change_taken_as_resolved": "12%"}, "Young's modulus": {"bar": "missed, with an error in a change of 21% (23% among films), against a bar of 11% and 64% for predicting no change", "least_change_taken_as_resolved": "26%"}, "refractive index": {"bar": "missed, with an error in a change of 4.1% among films, against a bar of 3.5% and 19% for predicting no change", "least_change_taken_as_resolved": "7%"}, "dielectric constant κ": {"bar": "missed, with an error in a change of 37% (45% among films), against a bar of 15% and 90% for predicting no change", "least_change_taken_as_resolved": "57%"}, "Tauc gap": {"bar": "missed, with an error in a change of 23%, against a bar of 9% and 39% for predicting no change", "least_change_taken_as_resolved": "26%"}, "mean bond length": {"bar": "missed, with an error in a change of 2.7% among films, against a bar of 2% and 22% for predicting no change", "least_change_taken_as_resolved": "4%"}, "mean coordination number": {"bar": "missed, with an error in a change of 13% (15% among films), against a bar of 10% and 69% for predicting no change", "least_change_taken_as_resolved": "17%"}}}, "atoms_in_the_cell": {"Al": 13, "Hf": 10, "O": 62, "Y": 15}, "density_g_per_cm3": 5.568, "youngs_modulus_gpa": 129.606, "mean_coordination": 5.526, "mean_bond_length_angstrom": 2.105, "formation_energy_ev_per_atom": -3.614, "static_dielectric_constant": 13.732, "refractive_index": 1.882, "tauc_gap_ev": 5.64, "bulk_modulus_gpa": 113.628, "shear_modulus_gpa": 49.472, "electronic_dielectric_constant": 3.455, "hse06_gap_between_levels_at_gamma_ev": 5.37, "failures": [], "structure_from_the_learned_potential": {"cubic_cell_side_angstrom": 11.02, "positions_angstrom": {"Al": [[5.321, 3.054, 3.595], [2.435, 7.191, 10.907], [1.861, 9.39, 3.288], [10.387, 9.647, 5.376], [7.999, 7.171, 2.382], [5.201, 8.615, 10.248], [7.923, 2.995, 3.33], [3.449, 4.582, 1.764], [8.622, 4.566, 0.66], [7.725, 10.894, 4.255], [8.933, 9.861, 2.338], [1.497, 4.113, 7.701], [1.249, 0.678, 5.448]], "Hf": [[6.067, 0.689, 1.066], [4.593, 7.439, 4.091], [9.731, 2.144, 5.795], [1.379, 7.02, 5.46], [5.586, 6.482, 1.11], [9.645, 1.394, 0.487], [6.053, 9.566, 7.103], [6.715, 3.515, 6.156], [9.583, 4.065, 8.62], [1.106, 4.134, 0.177]], "O": [[3.574, 9.128, 3.821], [10.167, 0.184, 6.247], [1.101, 7.504, 0.959], [8.296, 2.844, 7.271], [7.061, 5.378, 6.532], [2.604, 5.458, 10.692], [7.359, 10.676, 2.533], [5.836, 10.065, 10.896], [9.95, 8.328, 9.747], [2.148, 8.327, 6.842], [7.577, 5.751, 1.416], [1.607, 5.875, 7.357], [8.839, 8.4, 1.46], [6.632, 4.114, 4.096], [8.192, 1.534, 4.494], [4.078, 7.742, 0.244], [4.37, 0.481, 2.146], [2.45, 2.978, 8.784], [4.995, 5.639, 8.746], [7.113, 10.924, 8.225], [9.143, 6.685, 3.548], [2.51, 3.682, 6.28], [2.797, 1.247, 4.829], [5.294, 7.875, 5.961], [1.736, 10.245, 1.803], [7.423, 8.354, 8.017], [3.758, 3.594, 3.208], [8.758, 3.042, 1.676], [1.697, 0.608, 7.188], [10.125, 10.874, 1.639], [3.272, 6.338, 5.152], [6.304, 7.51, 2.84], [9.401, 5.882, 7.758], [7.836, 0.706, 10.975], [5.405, 1.921, 10.573], [6.541, 7.476, 10.52], [2.024, 10.995, 9.998], [5.034, 4.655, 0.771], [1.183, 7.818, 3.643], [0.351, 5.428, 4.745], [4.373, 10.808, 6.877], [6.46, 10.319, 5.238], [9.456, 2.365, 9.663], [2.928, 3.151, 0.65], [1.602, 4.711, 2.167], [8.059, 4.579, 9.954], [6.415, 2.189, 2.529], [1.836, 8.173, 9.549], [0.571, 2.131, 0.227], [10.201, 10.975, 9.995], [10.538, 8.009, 6.108], [5.573, 2.954, 7.791], [4.031, 6.234, 2.485], [9.008, 3.783, 4.746], [10.949, 3.097, 7.285], [0.344, 2.044, 4.685], [0.38, 4.594, 9.281], [10.329, 5.001, 0.748], [0.932, 10.16, 4.639], [4.657, 8.705, 8.569], [9.117, 9.765, 4.136], [5.27, 2.22, 5.182]], "Y": [[4.295, 3.82, 9.877], [3.69, 1.97, 6.888], [0.431, 9.442, 0.054], [1.822, 3.645, 4.287], [0.083, 6.326, 2.456], [3.836, 6.787, 7.353], [4.521, 0.08, 4.339], [2.644, 0.96, 0.848], [0.559, 1.352, 8.962], [2.76, 9.874, 8.184], [0.077, 7.301, 8.337], [7.127, 1.814, 9.114], [7.11, 6.295, 8.641], [8.182, 9.574, 9.797], [9.12, 5.864, 5.483]]}}, "structure_relaxed_by_dft": {"cubic_cell_side_angstrom": 10.998, "positions_angstrom": {"Al": [[5.313, 3.041, 3.576], [2.428, 7.171, 10.879], [1.865, 9.37, 3.278], [10.371, 9.617, 5.357], [7.974, 7.171, 2.359], [5.181, 8.597, 10.23], [7.912, 3.008, 3.323], [3.445, 4.569, 1.755], [8.606, 4.556, 0.65], [7.723, 10.873, 4.263], [8.904, 9.848, 2.33], [1.486, 4.109, 7.692], [1.242, 0.682, 5.423]], "Hf": [[6.056, 0.686, 1.083], [4.579, 7.418, 4.079], [9.717, 2.147, 5.778], [1.375, 6.999, 5.448], [5.568, 6.468, 1.106], [9.642, 1.397, 0.506], [6.052, 9.543, 7.103], [6.704, 3.5, 6.135], [9.552, 4.048, 8.587], [1.112, 4.117, 0.156]], "O": [[3.572, 9.108, 3.808], [10.142, 0.187, 6.214], [1.085, 7.482, 0.942], [8.287, 2.833, 7.263], [7.031, 5.365, 6.519], [2.605, 5.442, 10.666], [7.336, 10.665, 2.546], [5.807, 10.037, 10.906], [9.935, 8.31, 9.743], [2.16, 8.323, 6.794], [7.564, 5.741, 1.408], [1.595, 5.866, 7.333], [8.757, 8.417, 1.408], [6.61, 4.116, 4.09], [8.168, 1.542, 4.489], [4.063, 7.724, 0.247], [4.364, 0.505, 2.173], [2.421, 2.976, 8.791], [4.981, 5.626, 8.728], [7.083, 10.892, 8.249], [9.132, 6.7, 3.518], [2.517, 3.685, 6.286], [2.796, 1.251, 4.82], [5.276, 7.863, 5.945], [1.755, 10.219, 1.785], [7.422, 8.334, 8.006], [3.752, 3.585, 3.198], [8.761, 3.041, 1.678], [1.684, 0.607, 7.164], [10.113, 10.855, 1.657], [3.259, 6.305, 5.127], [6.283, 7.493, 2.839], [9.355, 5.869, 7.744], [7.824, 0.715, 10.979], [5.375, 1.893, 10.554], [6.527, 7.465, 10.498], [2.015, 10.962, 9.967], [5.029, 4.639, 0.769], [1.175, 7.804, 3.627], [0.333, 5.41, 4.73], [4.371, 10.789, 6.856], [6.47, 10.299, 5.253], [9.453, 2.367, 9.664], [2.929, 3.146, 0.645], [1.598, 4.693, 2.151], [8.026, 4.549, 9.931], [6.425, 2.209, 2.507], [1.843, 8.143, 9.509], [0.582, 2.114, 0.239], [10.17, 10.953, 9.995], [10.51, 7.982, 6.094], [5.567, 2.944, 7.785], [4.009, 6.218, 2.473], [8.978, 3.787, 4.743], [10.931, 3.092, 7.266], [0.346, 2.053, 4.662], [0.37, 4.599, 9.247], [10.311, 4.982, 0.729], [0.928, 10.143, 4.617], [4.654, 8.683, 8.55], [9.101, 9.734, 4.122], [5.265, 2.209, 5.168]], "Y": [[4.299, 3.803, 9.848], [3.684, 1.966, 6.881], [0.451, 9.439, 0.052], [1.832, 3.656, 4.287], [0.086, 6.299, 2.446], [3.823, 6.769, 7.332], [4.521, 0.069, 4.361], [2.67, 0.958, 0.833], [0.553, 1.341, 8.945], [2.759, 9.857, 8.149], [0.064, 7.262, 8.339], [7.116, 1.81, 9.113], [7.1, 6.279, 8.617], [8.156, 9.529, 9.84], [9.101, 5.884, 5.465]]}}, "run_times": ["melt and quench on the learned potential PET-MAD-S 1.6 (with VASP's single points, to correct its pressure), 6 runs (97 to 100 atoms): 5,057 to 8,276 s each on 4 vCPUs (AMD EPYC).", "r²SCAN+rVV10 relaxation in VASP, 6 runs (97 to 100 atoms): 332 to 543 s each on 16 vCPUs (AMD EPYC, Intel Xeon).", "r²SCAN response to a field in VASP, 4 runs (97 to 100 atoms): 880 to 1,687 s each on 16 vCPUs (AMD EPYC, Intel Xeon).", "r²SCAN+rVV10 force constants in VASP, 4 runs (97 to 100 atoms): 575 to 1,108 s each on 16 vCPUs (AMD EPYC, Intel Xeon).", "r²SCAN+rVV10 elastic constants in VASP, 5 runs (97 to 100 atoms): 850 to 1,670 s each on 16 vCPUs (AMD EPYC, Intel Xeon).", "HSE06 levels in VASP, 4 runs (97 to 100 atoms): 196 to 297 s each on 16 vCPUs (AMD EPYC).", "r²SCAN optical spectrum in VASP, 4 runs (97 to 100 atoms): 575 to 663 s each on 16 vCPUs (AMD EPYC, Intel Xeon).", "r²SCAN+rVV10 elastic constants in VASP, with no result: 1,003 s on 16 vCPUs (AMD EPYC)."]}